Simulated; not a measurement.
{"formula": "Y2Co(SO4)2(TeO3)2", "space_group": "P-1", "property": "refractive index and optical absorption", "method": {"name": "r²SCAN+U by independent particles, moved to HSE06's gap, without excitons, local fields, phonons or spin–orbit coupling", "program": "dft", "known_error": "We have no test on magnets, and in our tests on 54 other crystals with direct gaps over 1.2 eV, it missed the refractive index measured below the gap by 3% on average."}, "notes": ["In a magnet one shift for all transitions is crude, and those within an ion's own shell, which colour many such crystals, are missing. If p, d or f levels of Te form a band edge, spin–orbit coupling mixes them, which can brighten a weak or forbidden transition, though not one that parity forbids, and can shrink the spread between polarisations.", "The onsets share the error of HSE06's gap. In our tests on 44 magnetic insulators of 3d metals, HSE06 missed the measured gap, mostly an edge of absorption, by 0.7 eV on average, and was usually too wide.", "Coordinates of k are in the reciprocal axes of the conventional cell.", "The remaining notes are on the crystal's structure and ground state.", "In our tests on oxides, the gap in r²SCAN with a U missed measured ones by 0.5 eV on average, and was about as often too wide as too narrow.", "r²SCAN+U can choose the wrong magnetic order, or give one to a crystal that really has none."], "caution": "The crystal's structure or ground state is in some doubt; see the notes after the results.", "values": {"refractive_index_at_long_wavelengths": 1.82, "electronic_permittivity": 3.29, "refractive_index_at_589_nm": 1.84, "refractive_index_at_589_nm_by_polarisation": {"at 30° from c": 1.79, "at 55° from b": 1.86, "at 23° from a": 1.88}, "birefringence_at_long_wavelengths": 0.084, "birefringence_at_589_nm": 0.093, "abbe_number": 43, "onset_of_direct_absorption_at_1_per_μm_eV": 5.18, "onset_above_band_gap_eV": 0.44, "onset_of_direct_absorption_at_10_per_μm_eV": 6.04, "direct_absorption_at_589_nm_per_μm": 0, "efficiency_of_an_ideal_solar_cell_0.5_μm_thick_by_direct_absorption_percent": 0.0}, "structure": {"cell": {"a": 5.264, "b": 7.812, "c": 8.092, "alpha": 64.54, "beta": 72.8, "gamma": 85.85}, "sites": [["Y", "2i", 0.0814, 0.2517, 0.5181], ["Co", "1a", 0, 0, 0], ["Te", "2i", 0.5156, 0.2731, 0.8386], ["S", "2i", 0.233, 0.7548, 0.7488], ["O", "2i", 0.0928, 0.5944, 0.7552], ["O", "2i", 0.1298, 0.7748, 0.9291], ["O", "2i", 0.1795, 0.9254, 0.586], ["O", "2i", 0.2497, 0.5612, 0.3963], ["O", "2i", 0.2525, 0.9226, 0.169], ["O", "2i", 0.2762, 0.1942, 0.749], ["O", "2i", 0.479, 0.2712, 0.2864]], "relaxed_in": "r²SCAN+U (U = 2.3 eV on Co)", "starting_structure": "a calculated one from the Materials Cloud three-dimensional crystals database, as copied in the data set Massive Atomic Diversity"}, "ground_state": {"method": "r²SCAN+U", "program": "dft", "energy_above_hull_meV_per_atom": 0, "magnetic_order": "ferromagnetic", "kind_of_order_is_decided_in_this_method": false}, "notes_on_the_results": {"notes": ["Every transition is moved up by 1.08 eV, which makes the least direct gap 4.80 eV, as in HSE06. The band gap in HSE06 is 4.74 eV, and without phonons nothing is absorbed between the two.", "The transition across r²SCAN+U's least direct gap, at the zone-boundary point k = (0.5, 0, 0.5), is forbidden or nearly so: its Kane energy 2|p|²/m is under 0.01 eV. The first transition at that point whose mean Kane energy is 1 eV or more lies 1.51 eV higher.", "Direct absorption that is under 1 per μm, but can still matter in a thick piece, begins at the least direct gap of 4.80 eV.", "Some polarisation reaches 1 per μm at 5.13 eV, and at 5.78 eV all of them do, a spread of 0.64 eV.", "Up to 12 eV, the mean ε₂, smoothed, has peaks of 3.2 at 7.4 eV, 3.4 at 9.0 eV and 3.4 at 11.5 eV.", "The remaining notes are on the crystal's structure and ground state.", "The magnetic order is undecided, since the lowest states are too close to rank with confidence.", "The gap depends on the order: in r²SCAN+U and on the same k-points, another state, with opposed spins and no net moment, has a gap that is 0.05 eV wider."]}, "run_times": {"this_property": ["HSE06 single point with band energies (21 atoms, 24 k-points, bands at 5 k-points, spin-polarised): 10 min on 16 vCPUs (AMD EPYC).", "r²SCAN+U single point with independent-particle optics, 2 runs (21 atoms, 160 k-points, spin-polarised): 2.6 min (1 k-point for the optics, 52 empty bands) and 22 min (77 empty bands) on 16 vCPUs.", "Together these used 9.2 vCPU-hours."]}}